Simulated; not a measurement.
{"series": "The resistivity of foreign atoms between the sites of YSi", "what_changes": "the foreign element", "about": "These values are gathered from the members' own records, and the series may have further members that aren't given here. A pair of members is compared in the methods that have both. The methods disagree on it if two put it in opposite orders, each by more than any stated margin, and it's otherwise too close to tell if one is within that margin. Signs are counted likewise. A percentage is null where the mean size is within the margin. Agreement between methods doesn't show that they're right.", "quantities": [{"quantity": "the added resistivity in the dilute limit, in µΩ·cm per at.%, as a mean over directions", "methods_and_checks": ["The cold residual resistivity of a lone relaxed defect, by plane-wave PAW DFT, with no spin–orbit coupling. This method passed its lab check on elemental metals. The main method differed from the measured residual resistivities of 67 solutes and vacancies, in 12 elemental metals, by 30% on average, where our limit for passing is 35%. The 6 vacancies were off by a factor of 1.6 on average (5 too high), and the 12 solutes in cobalt by a factor of 1.6 on average (11 too low). The worst was a magnetic solute, too low by a factor of 4.9 in r²SCAN, but within a quarter in three other functionals. The main method differed from 6 less certain values, among them Ru's only two, by a factor of 2.3 on average. We found no measurement for Rh, Ir or a compound."], "members": [{"member": "C", "r²SCAN": 47.0, "PBEsol": 45.6, "RPBE": 46.8, "LAK": 46.7}, {"member": "N", "r²SCAN": 38.9, "PBEsol": 37.5, "RPBE": 38.6, "LAK": 38.9}, {"member": "O", "r²SCAN": 33.2, "PBEsol": 31.2, "RPBE": 32.7, "LAK": 33.5}, {"member": "Cl", "r²SCAN": 37.2, "PBEsol": 36.3, "RPBE": 36.7, "LAK": 36.4}], "agreement": {"margin": 0.1, "all methods": {"on_each_member's_sign": {"agree": 4, "disagree": 0}, "on_each_pair's_order": {"agree": 6, "disagree": 0}}, "PBEsol against r²SCAN": {"on_each_member's_sign": {"agree": 4, "disagree": 0}, "on_each_pair's_order": {"agree": 6, "disagree": 0}, "mean_difference": -1.43, "mean_absolute_difference_as_percent_of_the_mean_size": 3.6, "mean_absolute_difference_in_changes_between_members_as_percent_of_their_mean_size": 7.7}, "RPBE against r²SCAN": {"on_each_member's_sign": {"agree": 4, "disagree": 0}, "on_each_pair's_order": {"agree": 6, "disagree": 0}, "mean_difference": -0.375, "mean_absolute_difference_as_percent_of_the_mean_size": 1.0, "mean_absolute_difference_in_changes_between_members_as_percent_of_their_mean_size": 2.6}, "LAK against r²SCAN": {"on_each_member's_sign": {"agree": 4, "disagree": 0}, "on_each_pair's_order": {"agree": 6, "disagree": 0}, "mean_difference": -0.2, "mean_absolute_difference_as_percent_of_the_mean_size": 0.9, "mean_absolute_difference_in_changes_between_members_as_percent_of_their_mean_size": 8.4}}}]}